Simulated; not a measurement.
{"formula": "MgNiMoO(PO4)2", "space_group": "Pnma", "property": "magnetic ground state among collinear orders", "method": {"name": "r²SCAN+U (U = 2.4 eV on Ni and 2.7 eV on Mo)", "program": "dft", "known_error": "On oxides and halides with a U in our tests, it told rightly whether a magnet has a net moment or is an antiferromagnet in 158 of 184, missed measured ordered moments by 0.3 μB on average, and gave an order to 10 of 11 that really have none. Its competing phases and elements may have used any of our builds. Put on one zero, their energies agreed within 0.13 meV per atom in nine of ten, but about one magnetic run in fifty ended in another state."}, "notes": ["The moments are spins alone, and a site's is that within a sphere whose radius is about 0.4 of its atom's shortest bond. That holds only a third to three quarters of a 4d or 5d ion's spin.", "A label such as O2 counts that element's sites, in the structure's order.", "The gap in r²SCAN+U may be too narrow, but a U on Mo or W can also open a gap in a crystal that is really a metal."], "caution": "Some of these results are doubtful; see the notes after them.", "values": {"magnetic_order": "ferrimagnetic", "kind_of_order_is_decided_in_this_method": true, "net_moment_μB_per_formula_unit": 0.0, "site_moments_μB": {"Ni": 1.71, "Mo": -1.01, "O2": 0.06, "O5": 0.05}, "list_of_orders": [{"order": "the ground state's order (spins opposed in none of the Ni–Ni pairs at 3.21 Å, all of the Mo–Ni pairs at 3.54 Å, none of the Mo–Mo pairs at 5.07 Å and all of the Mo–Ni pairs at 5.67 Å)", "energy_meV_per_magnetic_atom": -44}, {"order": "spins opposed in none of the Ni–Ni pairs at 3.21 Å, all of the Mo–Ni pairs at 3.54 Å, all of the Mo–Mo pairs at 5.07 Å and half of the Mo–Ni pairs at 5.67 Å", "energy_meV_per_magnetic_atom": -44}, {"order": "spins opposed in none of the Ni–Ni pairs at 3.21 Å, all of the Mo–Ni pairs at 3.54 Å, none of the Mo–Mo pairs at 5.07 Å and none of the Mo–Ni pairs at 5.67 Å", "energy_meV_per_magnetic_atom": -44}, {"order": "spins opposed in all of the Ni–Ni pairs at 3.21 Å, half of the Mo–Ni pairs at 3.54 Å, all of the Mo–Mo pairs at 5.07 Å and half of the Mo–Ni pairs at 5.67 Å", "energy_meV_per_magnetic_atom": -26}, {"order": "parallel spins", "energy_meV_per_magnetic_atom": 0}]}, "structure": {"cell": {"a": 13.996, "b": 6.416, "c": 7.43}, "sites": [["Mg", "4c", 0.1969, 0.25, 0.0515], ["Ni", "4a", 0, 0, 0], ["Mo", "4c", 0.1185, 0.25, 0.6405], ["P", "4c", 0.3137, 0.25, 0.6315], ["P", "4c", 0.4239, 0.25, 0.15], ["O", "4c", 0.0036, 0.25, 0.4918], ["O", "4c", 0.0698, 0.25, 0.878], ["O", "4c", 0.2377, 0.25, 0.479], ["O", "4c", 0.2484, 0.25, 0.8008], ["O", "4c", 0.4707, 0.25, 0.3352], ["O", "8d", 0.13, 0.5448, 0.1256], ["O", "8d", 0.1436, 0.5659, 0.6242]], "relaxed_in": "r²SCAN+U (U = 2.4 eV on Ni and 2.7 eV on Mo)", "starting_structure": "a calculated one from the Materials Project"}, "ground_state": {"method": "r²SCAN+U", "program": "dft", "energy_above_hull_meV_per_atom": 67}, "notes_on_the_results": {"notes": ["By their coarse meshes of k-points, the list's energies can be several meV off.", "Spins are parallel out to 3.21 Å, and opposed in all of the Mo–Ni pairs at 3.53 Å and in none of the Mo–Mo pairs at 5.07 Å.", "This is the lowest state found from 34 collinear starts. The list's distances and energies, per Ni or Mo atom, are from rougher runs with fewer k-points, on the structure relaxed from parallel spins. With the two compared states relaxed and with the full k-points, this state lies 47 meV per Ni or Mo atom below parallel spins. The list leaves out further states, from −36 up.", "The electrons with a U may settle in several states, and this is the lowest that a search found in this cell."]}}